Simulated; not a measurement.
{"formula": "Ra2NbMoO6", "space_group": "Fm-3m", "property": "Bader charges", "method": {"name": "r²SCAN+U (U = 2.7 eV on Mo), with Bader's analysis of the density", "program": "our DFT code", "known_error": "In our tests on over 100 crystals, our DFT code's and VASP's mean charges of an element differed by 0.01 e in the median, and by about 0.3 e at most, in perchlorates, where our DFT code's match a calculation with all the electrons."}, "notes": ["A Bader charge is not an oxidation state: in a salt it's usually smaller, and in an alloy it also counts how the atoms share the space.", "Our own script averages the atoms' charges, and gives any maximum of the density on a bond between two like atoms of a non-metal or metalloid to those atoms.", "The values leave out spin–orbit coupling.", "The remaining notes are on the crystal's structure and ground state.", "Nearly all the compounds of Ra from which the hull is built are copies of like elements' compounds, so a missing competing phase is likelier than usual.", "The gap in r²SCAN+U may be too narrow, but a U on Mo or W can also open a gap in a crystal that is really a metal.", "r²SCAN+U can choose the wrong magnetic order, or give one to a crystal that really has none."], "caution": "The crystal's structure or ground state is in some doubt; see the notes after the results.", "values": {"mean_charges_e": {"Ra": 1.62, "Nb": 2.78, "Mo": 1.99, "O": -1.34}, "mean_basin_volumes_Å3": {"Ra": 23.7, "Nb": 9.0, "Mo": 12.1, "O": 12.6}}, "structure": {"cell": {"a": 8.322}, "sites": [["Ra", "8c", 0.25, 0.25, 0.25], ["Nb", "4a", 0, 0, 0], ["Mo", "4b", 0.5, 0.5, 0.5], ["O", "24e", 0.2416, 0, 0]], "relaxed_in": "r²SCAN+U (U = 2.7 eV on Mo)", "starting_structure": "a guess, made by putting other elements into another crystal's structure, with its cell estimated from like compounds, by learned potentials and a fit to DFT's volumes"}, "ground_state": {"method": "r²SCAN+U", "program": "our DFT code", "energy_above_hull_meV_per_atom": 0, "magnetic_order": "antiferromagnetic"}, "notes_on_the_results": {"notes": ["The remaining notes are on the crystal's structure and ground state.", "The lowest calculated mixture of competing phases rests on the fitted energy of Mo, with which that metal's compounds are usually off by 0.1 eV for each of its atoms, and seldom by over 0.3. Alloys and other metal-rich compounds of Mo are left out in r²SCAN+U, and one of them might lower the mixture."]}, "run_times": {"this_property": ["Our DFT code, r²SCAN+U single point with Bader charges (20 atoms, 150 k-points, spin-polarised): 30 s on 16 vCPUs (Intel Xeon)."]}}